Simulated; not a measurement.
{"formula": "Sc5Fe2Ag", "space_group": "I4/mcm", "property": "magnetic ground state among collinear orders", "method": {"name": "r²SCAN", "program": "dft", "known_error": "On metals of V to Ni other than oxides and halides in our tests, it told rightly whether a magnet has a net moment or is an antiferromagnet in 82 of 96, made strong magnets' net moments 14% too large on average, and gave moments to 13 of 22 that have no magnetic order. Its competing phases and elements may have used any of our builds. Put on one zero, their energies agreed within 0.13 meV per atom in nine of ten, but about one magnetic run in fifty ended in another state."}, "notes": ["The moments are spins alone, and a site's is that within a sphere whose radius is about 0.4 of its atom's shortest bond.", "A label such as Sc1 counts that element's sites, in the structure's order.", "Moments that are too large can reverse the polarisation's sign, as they do in iron.", "r²SCAN puts the magnetic metals Cr, Fe and Co too low in energy beside many of their compounds, so one that has been made can seem unstable, most of all where that element is among its competing phases.", "In our tests r²SCAN made most magnetic metals' net moments too large, a few by over half. A weak moment can be several times too large, and even a large one may not be real."], "caution": "Some of these results are doubtful; see the notes after them.", "structure": {"cell": {"a": 7.264, "c": 12.167}, "sites": [["Sc", "4c", 0, 0, 0], ["Sc", "16l", 0.1636, 0.6636, 0.1402], ["Fe", "8h", 0.3812, 0.8812, 0], ["Ag", "4a", 0, 0, 0.25]], "relaxed_in": "r²SCAN", "starting_structure": "a guess, made by putting other elements into a known structure and scaling its cell"}, "values": {"magnetic_order": "ferromagnetic", "kind_of_order_is_decided_in_this_method": true, "net_moment_μB_per_formula_unit": 1.39, "magnetisation_T": 0.1, "site_moments_μB": {"Sc1": -0.44, "Sc2": -0.33, "Fe": 2.43}, "spin_polarisation_at_fermi_level_percent": -34, "list_of_orders": [{"order": "parallel spins", "energy_meV_per_magnetic_atom": 0}, {"order": "spins opposed in none of the Fe–Fe pairs at 2.44 Å, none at 4.10 Å and half at 6.32 Å", "energy_meV_per_magnetic_atom": 30}, {"order": "spins opposed in none of the Fe–Fe pairs at 2.44 Å, none at 4.10 Å and all at 6.32 Å", "energy_meV_per_magnetic_atom": 56}, {"order": "spins opposed in none of the Fe–Fe pairs at 2.44 Å, half at 4.10 Å and none at 6.32 Å", "energy_meV_per_magnetic_atom": 71}, {"order": "spins opposed in all of the Fe–Fe pairs at 2.44 Å, half at 4.10 Å and half at 6.32 Å", "energy_meV_per_magnetic_atom": 264}]}, "ground_state": {"method": "r²SCAN", "program": "dft", "energy_above_hull_meV_per_atom": 78}, "notes_on_the_results": {"notes": ["By their coarse meshes of k-points, the list's energies can be several meV off.", "The polarisation is averaged over about 0.1 eV, and is negative since it favours the minority spin.", "The opposed moments on Sc are too small to count in the order's name, and over 0.5 μB they would make it ferrimagnetic.", "This is the lowest state found from 17 collinear starts. The list's distances and energies, per Fe, are from rougher runs with fewer k-points, on the structure relaxed from parallel spins. One opposed order ends in a cell of another shape, which differs from this one by a strain of up to 9%, and lies 12.1 meV per Fe above this state. That isn't a coupling of the spins. An order that turns over less often, as with two layers up and two down, or unevenly, as with one spin in four, lies closer to parallel spins, at +12.1 meV per Fe with the full k-points, but isn't counted as the best other state. The list leaves out further states, from +83 up."]}}